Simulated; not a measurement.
{"formula": "Sc2V4Ga3C3", "space_group": "C2/c", "property": "magnetic ground state among collinear orders", "method": {"name": "r²SCAN", "program": "dft", "known_error": "On metals of V to Ni other than oxides and halides in our tests, it told rightly whether a magnet has a net moment or is an antiferromagnet in 82 of 96, made strong magnets' net moments 14% too large on average, and gave moments to 13 of 22 that have no magnetic order. Its competing phases and elements may have used any of our builds. Put on one zero, their energies agreed within 0.13 meV per atom in nine of ten, but about one magnetic run in fifty ended in another state."}, "notes": ["The moments are spins alone, and a site's is that within a sphere whose radius is about 0.4 of its atom's shortest bond.", "A label such as V1 counts that element's sites, in the structure's order.", "The polarisation is averaged over about 0.1 eV.", "Moments that are too large can reverse the polarisation's sign, as they do in iron.", "In our tests r²SCAN made most magnetic metals' net moments too large, a few by over half. A weak moment can be several times too large, and even a large one may not be real."], "caution": "Some of these results are doubtful; see the notes after them.", "structure": {"cell": {"a": 9.124, "b": 5.259, "c": 13.358, "beta": 103.55}, "sites": [["Sc", "8f", 0.0405, 0.0793, 0.8887], ["V", "8f", 0.1098, 0.4049, 0.0766], ["V", "8f", 0.2298, 0.4224, 0.4235], ["Ga", "4e", 0, 0.4419, 0.25], ["Ga", "8f", 0.2378, 0.1518, 0.2522], ["C", "4c", 0.25, 0.25, 0], ["C", "8f", 0.0866, 0.26, 0.4999]], "relaxed_in": "r²SCAN", "starting_structure": "a calculated one from the Open Quantum Materials Database"}, "values": {"magnetic_order": "ferromagnetic", "kind_of_order_is_decided_in_this_method": false, "net_moment_μB_per_formula_unit": 0.91, "magnetisation_T": 0.068, "site_moments_μB": {"Sc": 0.05, "V1": 0.14, "V2": 0.13}, "spin_polarisation_at_fermi_level_percent": 21, "list_of_orders": [{"order": "parallel spins", "energy_meV_per_magnetic_atom": 0}, {"order": "no moments", "energy_meV_per_magnetic_atom": 1.9}]}, "ground_state": {"method": "r²SCAN", "program": "dft", "energy_above_hull_meV_per_atom": 0}, "notes_on_the_results": {"notes": ["By their coarse meshes of k-points, the list's energies can be several meV off.", "The magnetic order is undecided, since the lowest states are too close to rank with confidence. One of them has no moments, and the values are for another. DFT often gives a metal weak moments that the real one lacks, so this one's may not be real.", "This is the lowest state found from eight collinear starts. The list's distances and energies, per V, are from rougher runs with fewer k-points, on the structure relaxed from parallel spins. With the two compared states relaxed and with the full k-points, the best other state lies 1.9 meV per V higher."]}}